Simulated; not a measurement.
{"formula": "Sr2CdSbP", "space_group": "Cmc2_1", "property": "effective masses", "method": {"name": "r²SCAN+rVV10 without spin–orbit coupling or phonons, as the bare bands' conductivity masses, averaged over each edge's carriers at 300 K", "program": "The DFT code and BoltzTraP2 26.3.1", "known_error": "In our tests against HSE06 with spin–orbit coupling, r²SCAN's mean masses were 8% off for the electrons of 12 semiconductors and 13% off for the holes of nine, which were mostly too light."}, "notes": ["A carrier's mass is the harmonic mean over directions.", "The distance to the next band is the least at one k-point, among the states within 0.1 eV of the edge.", "Spin–orbit coupling on its heavy atoms can change the masses markedly.", "The remaining notes are on the crystal's structure and ground state.", "Without spin–orbit coupling, a narrow gap in r²SCAN+rVV10 of a compound of Sb, Te, Hg or Tl can be too wide as well as too narrow."], "structure": {"cell": {"a": 4.505, "b": 16.752, "c": 7.942}, "sites": [["Sr", "4a", 0, 0.0383, 0], ["Sr", "4a", 0, 0.219, 0.3808], ["Cd", "4a", 0, 0.4036, 0.1648], ["Sb", "4a", 0, 0.4273, 0.795], ["P", "4a", 0, 0.171, 0.7504]], "relaxed_in": "r²SCAN+rVV10", "starting_structure": "a calculated one, made by putting other elements into a structure from the Materials Project or the Crystallography Open Database and relaxing it with the learned potential PET-OMat"}, "values": {"electron_mass_mₑ": 0.19, "electron_masses_by_direction_mₑ": {"along b": 0.18, "along c": 0.19, "along a": 0.22}, "electron_density_of_states_mass_mₑ": 0.18, "effective_density_of_conduction_states_at_300_K_per_cm3": 1.9e+18, "conduction_bottom_at": "Γ", "distance_to_the_next_conduction_band_eV": 0.54, "hole_mass_mₑ": 0.47, "hole_masses_by_direction_mₑ": {"along a": 0.2, "along c": 1.5, "along b": 1.8}, "hole_density_of_states_mass_mₑ": 0.73, "effective_density_of_valence_states_at_300_K_per_cm3": 1.6e+19, "valence_top_at": "Γ", "distance_to_the_next_valence_band_eV": 0.17}, "ground_state": {"method": "r²SCAN+rVV10", "program": "dft", "energy_above_hull_meV_per_atom": 3, "magnetic_order": "none"}, "run_times": {"this_property": ["r²SCAN+rVV10 single point with band energies, 6 runs (10 atoms, 80 k-points): from 8 s (bands at 40 k-points) to 21 s (bands at 320 k-points) on 16 vCPUs (AMD EPYC), summing to 98 s.", "BoltzTraP2, band interpolation and Boltzmann transport (10 atoms, 6 bands, 515 irreducible k-points): 13 s on 4 vCPUs (AMD EPYC).", "Together these used 27 vCPU-minutes."]}}